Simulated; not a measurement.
{"formula": "YIr6B5", "space_group": "C2/m", "property": "optical response and colour of a metal", "method": {"name": "r²SCAN", "program": "dft", "known_error": "In our tests on 21 metals, its reflectance near 633 nm missed the measured one by 4 percentage points in the median, but by 19 to 28 in copper, TiN and AuAl₂, and in an earlier test by 38 in VN."}, "notes": ["The spectrum is that of independent particles, without local fields or spin–orbit coupling. The free electrons' damping isn't calculated, but taken as 0.1 eV. The transitions between bands are smeared by 0.1 eV, and their lifetimes, which would smooth peaks and dips, are left out.", "A reflectance is a flat surface's at normal incidence, and the colour is that of its mirror reflection in daylight. They and ε are means over polarisations. The film is free-standing and has that mean ε, and the sunlight is AM1.5G. The sphere is far smaller than the wavelength, and a value for a range is a mean over photon energy.", "The lowest plasmon is taken as the first energy at which ε₁ rises through zero with an ε₂ under 2, or under 5 if that zero is sharp. The strongest peak of energy loss can lie far higher. Over 8 eV ε₁ often grazes zero, so the plasmon can be many eV wide, and another zero could have counted. Its energy hasn't been tested against measurement."], "values": {"unscreened_plasma_energy_of_free_electrons_eV": 3.86, "least_unscreened_plasma_energy_over_polarisations_eV": 2.59, "polarisation_of_plasmon_and_onset": "in the direction in which the crystal conducts best", "lowest_plasmon_eV": 23.41, "interband_onset_eV": null, "reflectance_percent": {"450 nm": 49, "550 nm": 51, "633 nm": 52, "650 nm": 52}, "permittivity_at_633_nm": {"ε1": 9.6, "ε2": 20}, "interband_ε2": {"0.5 eV": 21, "0.75 eV": 23, "1 eV": 20, "1.25 eV": 18, "1.5 eV": 19, "2 eV": 20, "3 eV": 16, "5 eV": 10}, "colour_CIELAB": {"L*": 76, "a*": 0, "b*": 2, "C*": 2}, "sunlight_absorbed_by_an_opaque_piece_percent": 48, "daylight_through_a_10_nm_film_percent": 22, "width_of_hyperbolic_range_eV": 0.0, "absorption_of_a_small_sphere_in_water_um2_per_um3": {"400 to 700 nm": 13, "700 to 1350 nm": 4.1}, "mean_interband_ε2_from_800_to_2500_nm": 20}, "structure": {"cell": {"a": 5.803, "b": 9.388, "c": 6.319, "beta": 117}, "sites": [["Y", "2a", 0, 0, 0], ["Ir", "4i", 0.3636, 0, 0.7394], ["Ir", "8j", 0.1261, 0.2541, 0.7478], ["B", "2d", 0, 0.5, 0.5], ["B", "4g", 0, 0.3205, 0], ["B", "4h", 0, 0.0951, 0.5]], "relaxed_in": "r²SCAN", "starting_structure": "a calculated one from the Alexandria database"}, "ground_state": {"method": "r²SCAN", "program": "dft", "energy_above_hull_meV_per_atom": 27, "magnetic_order": "none"}, "notes_on_the_results": {"notes": ["The free electrons' plasma energy is 3.86 eV (5.5 along a, 2.7 along b and 2.6 perpendicular to the ab plane). The plasmon is given for light polarised in the direction in which the crystal conducts best. That polarisation's ε₁ first rises through zero at 2.92 eV, but with an ε₂ of 10 that is too damped to count as a plasmon. The lowest zero that is sharp, or has little loss, is the plasmon at 23.41 eV.", "For light polarised in the direction in which the crystal conducts best, the ε₂ of the transitions between bands is already over 1 at 0.3 eV, the lowest energy that is looked at, so no onset is given. A clear window, in which it stays under 1 just above the plasmon, is looked for only where the plasmon lies under 5 eV.", "At 633 nm, by axis, ε is −2.2 + 16i at 3° from a, 13 + 23i along b and 18 + 23i nearly perpendicular to the ab plane.", "The absorption of a small sphere of it in water has no strong, clear peak between 0.5 and 5 eV, but rises to 42 μm² per μm³ by 5 eV. The sphere's plasmon needs ε₁ near −3.5 and a small ε₂.", "From 0.45 eV to 2.91 eV, ε₁ is negative for one polarisation and positive for another, and that is the widest of several such stretches. But to count as hyperbolic it has to be larger in size than ε₂ in both, and no such range is 0.05 eV wide. Within that stretch it comes nearest at 0.66 eV, where ε is −38 + 44i at 3° from a and 9.9 + 12i along b."]}, "run_times": {"this_property": ["r²SCAN single point with independent-particle optics (12 atoms, 448 k-points, 149 bands, k·p interpolation between the k-points): 53 s on 16 vCPUs (AMD EPYC)."]}}